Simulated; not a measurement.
{"formula": "EuO", "space_group": "Fm-3m", "property": "relaxed structure and ground state", "method": {"name": "r²SCAN+rVV10", "program": "dft", "in_general": "The crystal is relaxed with density functional theory in a plane-wave PAW code, using r²SCAN+rVV10, with spin. That is r²SCAN, a meta-GGA functional, with the nonlocal rVV10 term for dispersion forces. DFT starts from a learned potential's guess (PET-MAD or PET-OMat) where that lies near the starting structure, and from the starting structure too where the guess goes far. A few collinear magnetic orders are tried wherever a moment survives, and the relaxation keeps the starting symmetry unless such an order lowers it. All this is at 0 K, for perfectly ordered crystals, without zero-point energy, spin–orbit coupling or a Hubbard U.", "caveats": ["r²SCAN can make the volume of a compound of divalent Eu 5% too small. It also binds trivalent Eu too weakly, by about 0.6 eV for each Eu atom beyond its usual error, in our test against measurement.", "The ground state's runs didn't search the filling of the open d or f shell, so a state of lower energy, perhaps with a gap, may have been missed."]}, "notes": ["r²SCAN can make the volume of a compound of divalent Eu 5% too small. It also binds trivalent Eu too weakly, by about 0.6 eV for each Eu atom beyond its usual error, in our test against measurement."], "caution": "Some of these results are doubtful; see the notes after them.", "structure": {"cell": {"a": 5.021}, "sites": [["Eu", "4a", 0, 0, 0], ["O", "4b", 0.5, 0.5, 0.5]], "relaxed_in": "r²SCAN+rVV10", "starting_structure": "a measured one from the Crystallography Open Database", "before_relaxation": {"space_group": "Fm-3m", "cell": {"a": 5.144}, "sites": [["Eu", "4a", 0, 0, 0], ["O", "4b", 0.5, 0.5, 0.5]]}}, "values": {"volume_Å3_per_atom": 15.82, "density_g_per_cm3": 8.82, "formation_energy_eV_per_atom": -3.118, "cohesive_energy_eV_per_atom": 5.74, "band_gap_eV": 0.0, "magnetic_order": "ferromagnetic", "net_spin_moment_μB_per_formula_unit": 6.97, "largest_atomic_spin_moment_μB": 6.63}, "measured": ["Measured at an unlisted temperature: a = 5.144 Å (Wyckoff, Crystal Structures, volume 1, 1963; COD 9008633). The relaxed volume is 7.0% smaller."], "notes_on_the_results": {"notes": ["Relaxed EuO: space group Fm-3m, 2 atoms in the primitive cell, 15.82 Å³ per atom, 8.82 g/cm³", "Neighbours: Eu has 6 O at 2.51 Å [EuO₆ octahedron]. O has 6 Eu at 2.51 Å. The shortest Eu–Eu distance is 3.55 Å.", "Formation energy: −3.118 eV per atom, from distorted bcc Eu (space group Cmme, antiferromagnetic in r²SCAN+rVV10) and O₂ molecules.", "Magnetism: ferromagnetic, with a net moment of 6.97 μB per formula unit (μ₀M = 2.568 T). The pairs that O bridges at over 140° are Eu–O–Eu at 5.02 Å (180°). The moments within atomic spheres, whose radii are about 0.4 of each atom's shortest bond and so grow with it, are Eu 6.63, O −0.09 μB.", "This is the lowest state found from six collinear starts. On the structure relaxed from parallel spins, rougher runs with fewer k-points give the states these energies in meV per Eu, by the share of Eu–Eu pairs that are opposed: parallel, 0; 1/4 at 3.55 Å and half at 5.02 Å, +15.8; 1/3 at 3.55 Å and 1/3 at 5.02 Å, +22; 2/3 at 3.55 Å and none at 5.02 Å, +43; half at 3.55 Å and all at 5.02 Å, +51. With each relaxed and with the full k-points, the best other state of short period lies 42 meV per Eu higher. An order that turns over less often, as with two layers up and two down, or unevenly, as with one spin in four, lies closer to parallel spins, at +14.9 meV per Eu with the full k-points, but isn't counted as the best other state. The list leaves out further states, from +54 up.", "Band gap (r²SCAN+rVV10): none, as the valence and conduction bands overlap, by at least 0.37 eV. The density of states at the Fermi level, averaged over about 0.1 eV, is 0.51 per eV per atom. Its spin polarisation is 83%, in favour of the majority spin. But r²SCAN puts europium's filled 4f states too high, which often closes a gap, and makes what is said of the two spins unreliable. The electrons here nearly fill whole bands, so the real crystal may well be a semiconductor."], "on_the_method": {"caveats": ["The density of states at the Fermi level, averaged over about 0.1 eV, is 0.51 per eV per atom. Its spin polarisation is 83%, in favour of the majority spin. But r²SCAN puts europium's filled 4f states too high, which often closes a gap, and makes what is said of the two spins unreliable."]}}, "run_times": {"this_calculation": ["r²SCAN+rVV10 single point, 7 runs (spin-polarised): from 9 s (2 atoms, 7×7×7 k-mesh) to 46 s (8 atoms, 128 k-points, light settings) on 4 vCPUs (Intel Xeon), summing to 3.0 min.", "r²SCAN+rVV10 single point (8 atoms, 2,000 k-points, spin-polarised): 24 s on 16 vCPUs (Intel Xeon).", "r²SCAN+rVV10 relaxation, 2 runs (spin-polarised): 43 s (4 atoms, 576 k-points, 5 steps) and 84 s (2 atoms, 14×14×14 k-mesh, 4 steps) on 4 vCPUs (Intel Xeon).", "r²SCAN+rVV10 relaxation, 4 runs (spin-polarised): from 8 s (2 atoms, 20×20×20 k-mesh, 2 steps) to 98 s (4 atoms, 3,380 k-points, 4 steps) on 16 vCPUs (Intel Xeon), summing to 2.7 min.", "r²SCAN+rVV10 single point with band energies (2 atoms, 20×20×20 k-mesh, bands at 232 k-points, spin-polarised): 16 s on 4 vCPUs (Intel Xeon).", "Together these used 72 vCPU-minutes."]}}